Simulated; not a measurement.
{"formula": "ThAg2P2", "space_group": "P-3m1", "property": "lattice thermal conductivity", "of": {"temperature_K": 600}, "method": {"name": "the phonons' Boltzmann equation with three-phonon, four-phonon and isotope scattering, and wave-like tunnelling between branches, on forces from r²SCAN", "program": "The DFT code, phono3py 4.13 and FourPhonon 1.3, with our own scripts for the force constants", "known_error": "In our test of r²SCAN near 300 K on 7 crystals with such strongly damped phonons, it was typically a factor of 1.4 from the measured value, and mostly too low."}, "notes": ["The crystal is taken as perfectly ordered, and any mixing of its elements on one kind of site, as in a solid solution, would usually lower the conductivity, and greatly if their masses differ widely.", "The conductivity is a mean over directions, for the perfect lattice as it is at 0 K, whether or not that survives to this temperature.", "The force constants were fitted to the forces in 114 randomly displaced supercells, with Born charges found by perturbation theory with r²SCAN.", "The strongest bonds set the cubic forces' share, which says little of a loosely held atom.", "The carriers' medians are weighted by the heat that each mode carries, and that of the free path needn't be the product of the other two. These medians follow whichever modes still carry the heat, so more scattering can raise them.", "Branches are counted from the lowest at each wavevector.", "The phonons' mesh has 3,179 wavevectors, and a listed mode's share of the heat is that of all its equivalent wavevectors together. The modes nearest Γ also stand for the longer waves that the mesh misses, so their shares, and those of the lowest frequencies, depend on the mesh. The four-phonon rates are sampled at random, so the lifetime and share of a mode that is scattered mostly that way can be far off.", "Tunnelling between branches is in the conductivity, and is left out of the shares of the heat and of the medians.", "Wavevectors q are in the reciprocal axes of the conventional cell.", "The vibrations are calculated without spin–orbit coupling, which can shift them with such heavy atoms.", "The remaining notes are on the crystal's structure and ground state.", "The gap in r²SCAN is typically 20 to 30% too narrow, by our tests."], "caution": "Some of these results are doubtful; see the notes after them.", "structure": {"cell": {"a": 4.244, "c": 6.756}, "sites": [["Th", "1a", 0, 0, 0], ["Ag", "2d", "1/3", "2/3", 0.3703], ["P", "2d", "1/3", "2/3", 0.7664]], "relaxed_in": "r²SCAN", "starting_structure": "a guess, made by putting other elements into another crystal's structure, and relaxing or resizing it with learned potentials"}, "values": {"conductivity_W_per_m_K": 1.2, "conductivity_by_axis_W_per_m_K": {"a": 1.3, "b": 1.3, "c": 0.99}, "isotopically_pure_conductivity_W_per_m_K": 1.2, "conductivity_in_100_nm_grains_W_per_m_K": 1.0, "conductivity_by_axis_within_one_100_nm_grain_W_per_m_K": {"a": 1.1, "b": 1.1, "c": 0.8}, "frequency_below_which_heat_is_carried_in_100_nm_grains_cm-1": {"50%": 49, "90%": 116}, "percent_of_heat_by_the_lowest_three_branches_in_100_nm_grains": 70, "lattice_thermal_diffusivity_mm2_per_s": 0.63, "isochoric_heat_capacity_MJ_per_m3_K": 1.94, "heat_carriers": {"median_free_path_nm": 11, "median_speed_km_per_s": 2.0, "median_lifetime_ps": 5.1, "percent_of_heat_capacity_that_carries_half_the_heat": 1.0}, "frequency_below_which_heat_is_carried_cm-1": {"50%": 44, "90%": 111}, "percent_of_heat_by_frequency_cm-1": {"0 to 25": 23, "25 to 50": 35, "50 to 75": 20, "75 to 100": 6, "100 to 125": 9, "125 to 150": 0, "150 to 175": 0, "175 to 200": 0, "200 to 225": 0, "225 to 250": 2, "over 250": 4}, "percent_of_heat_by_branch": {"1": 21, "2": 27, "3": 28, "4": 3, "5": 4, "6": 1, "7 to 15": 17}, "modes_that_carry_the_most_heat": [{"branch": 3, "at": "q = (1/17, 0, 0)", "equivalent_wavevectors": 6, "frequency_cm-1": 24, "speed_km_per_s": 4.4, "lifetime_ps": 23, "percent_of_heat": 5.9}, {"branch": 2, "at": "q = (1/17, 0, 0)", "equivalent_wavevectors": 6, "frequency_cm-1": 14, "speed_km_per_s": 2.5, "lifetime_ps": 47, "percent_of_heat": 3.9}, {"branch": 3, "at": "q = (0, 0, 1/11)", "equivalent_wavevectors": 2, "frequency_cm-1": 19, "speed_km_per_s": 4.3, "lifetime_ps": 38, "percent_of_heat": 2.7}, {"branch": 2, "at": "q = (1/17, 0, 1/11)", "equivalent_wavevectors": 6, "frequency_cm-1": 16, "speed_km_per_s": 2.3, "lifetime_ps": 40, "percent_of_heat": 2.4}, {"branch": 3, "at": "q = (0, 1/17, 1/11)", "equivalent_wavevectors": 6, "frequency_cm-1": 29, "speed_km_per_s": 4.1, "lifetime_ps": 13, "percent_of_heat": 2.3}, {"branch": 1, "at": "q = (0, 1/17, 1/11)", "equivalent_wavevectors": 6, "frequency_cm-1": 17, "speed_km_per_s": 2.4, "lifetime_ps": 29, "percent_of_heat": 1.7}, {"branch": 3, "at": "q = (1/17, 1/17, 1/11)", "equivalent_wavevectors": 12, "frequency_cm-1": 44, "speed_km_per_s": 3.9, "lifetime_ps": 6.3, "percent_of_heat": 1.7}, {"branch": 3, "at": "q = (1/17, 0, 1/11)", "equivalent_wavevectors": 6, "frequency_cm-1": 30, "speed_km_per_s": 4.2, "lifetime_ps": 8.1, "percent_of_heat": 1.5}], "heat_capacity_weighted_anharmonic_linewidth_percent_of_frequency": 5.9, "that_linewidth_without_four_phonon_scattering_percent": 2.3, "cubic_forces_at_classical_thermal_displacements_percent_of_harmonic": 28, "four_phonon_percent_of_heat_carrying_phonons_scattering": 37, "tunnelling_percent_of_conductivity": 11}, "ground_state": {"method": "r²SCAN", "program": "dft", "energy_above_hull_meV_per_atom": 2, "magnetic_order": "none"}, "notes_on_the_results": {"notes": ["The conductivity would be 193% higher without four-phonon scattering, and 1% lower in the relaxation-time approximation. The rise without four-phonon scattering is more than those collisions' share suggests, partly since it rests on modes with little other scattering, which are sampled coarsely.", "Our own correction for the longest sound waves, which phono3py's mesh samples poorly, gives 9% of the conductivity.", "The grains' walls are taken to scatter every phonon. The conductivity in grains includes 0.14 W/(m K) of tunnelling, which was calculated again with the walls' scattering added to the modes' widths. The values by axis within one grain include tunnelling.", "Tunnelling isn't calculated again for the mean values without four-phonon scattering and with one isotope of each element, but is held at 0.14 W/(m K).", "By the fitted force constants, the lowest optical mode at Γ is 78 cm⁻¹, moving the atoms mostly perpendicular to c, with 54% of its kinetic energy on Ag and 46% on Th; and the lowest mode of the waves that double the cell, at A, is 36 cm⁻¹, moving the atoms mostly perpendicular to c, with 59% of its kinetic energy on Th, 29% on Ag and 12% on P. Under 40 cm⁻¹ the fit can be off by tens of cm⁻¹, and can hide a weak instability. A mode can be low because its atoms are heavy, so these shares needn't show which atom is held most loosely.", "At 600 K its phonons are strongly damped. Heat then also shifts their frequencies, which is left out, and can change the value by a third or more.", "A separate calculation of its harmonic spectrum, by frozen waves, found no imaginary mode at its own wavevectors."]}, "run_times": {"this_property": ["Drawing of randomly displaced supercells: 1 s on 4 vCPUs (AMD EPYC).", "r²SCAN single point, 106 runs: from 12 s (20 atoms, 2×2×2 k-mesh) to 62 s (30 atoms, 12 k-points) on 4 vCPUs (Intel Xeon), summing to 61 min.", "r²SCAN single point, 12 runs (30 atoms): from 16 s (16 k-points) to 52 s (36 k-points) on 16 vCPUs (Intel Xeon), summing to 5.5 min.", "r²SCAN DFPT permittivity and Born charges with their ground state (5 atoms, 196 k-points, 486-point k-mesh for the density and further k-points of its own for the field's response): 1.7 min on 4 vCPUs (Intel Xeon).", "phono3py and FourPhonon, phonon Boltzmann transport with three-phonon scattering and randomly sampled four-phonon processes, after a fit of force constants to given forces (5 atoms, 3,179 three-phonon q-points): 3.3 min on 16 vCPUs (Intel Xeon).", "Together these used 6.6 vCPU-hours."]}}